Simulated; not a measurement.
{"formula": "SrCo4Ge6", "space_group": "I-42m", "property": "Bader charges", "method": {"name": "r²SCAN, with Bader's analysis of the density", "program": "our DFT code", "known_error": "In our tests on over 100 crystals, our DFT code's and VASP's mean charges of an element differed by 0.01 e in the median, and by about 0.3 e at most, in perchlorates, where our DFT code's match a calculation with all the electrons."}, "notes": ["A Bader charge is not an oxidation state: in a salt it's usually smaller, and in an alloy it also counts how the atoms share the space.", "Our own script averages the atoms' charges, and gives any maximum of the density on a bond between two like atoms of a non-metal or metalloid to those atoms.", "Electrons between the atoms, as in an electride, count as an atom's unless the density has a maximum there.", "The remaining notes are on the crystal's structure and ground state.", "r²SCAN puts the magnetic metals Cr, Fe and Co too low in energy beside many of their compounds, so one that has been made can seem unstable, most of all where that element is among its competing phases."], "values": {"mean_charges_e": {"Sr": 1.3, "Co": -0.27, "Ge": -0.04}, "mean_basin_volumes_Å3": {"Sr": 15.9, "Co": 12.5, "Ge": 17.4}}, "structure": {"cell": {"a": 6.316, "c": 8.53}, "sites": [["Sr", "2a", 0, 0, 0], ["Co", "8i", 0.1666, 0.1666, 0.4119], ["Ge", "4c", 0, 0.5, 0], ["Ge", "8i", 0.1822, 0.1822, 0.6948]], "relaxed_in": "r²SCAN", "starting_structure": "a calculated one from the Open Quantum Materials Database"}, "ground_state": {"method": "r²SCAN", "program": "our DFT code", "energy_above_hull_meV_per_atom": 55, "magnetic_order": "none"}, "run_times": {"this_property": ["Our DFT code, r²SCAN single point with Bader charges (11 atoms, 8×8×8 k-mesh): 53 s on 4 vCPUs (AMD EPYC)."]}}